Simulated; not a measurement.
{"formula": "C8H12FN7O3", "space_group": "P-1", "property": "relaxed structure and formation energy", "method": {"name": "r²SCAN+rVV10", "program": "dft", "known_error": "On molecular and organic crystals with hydrogen in our tests, none with a Hubbard U, it put 14 formation energies 0.1 eV per atom below their measured enthalpies, and made volumes 5% too small, on average. Its competing phases and elements may have used any of our builds. Put on one zero, their energies agreed within 0.13 meV per atom in nine of ten, but about one magnetic run in fifty ended in another state."}, "notes": ["The hull is built from a list of measured and predicted phases of these elements, in the same method. Most of those were relaxed by a learned potential and then loosely by DFT, which in a few left the potential's cell as it was.", "The formation energy leaves out zero-point energy, which matters with so much hydrogen, and in our tests those of compounds rich in N–H bonds lay 0.06 to 0.19 eV per atom below their measured enthalpies.", "The cohesive energy is relative to free atoms, and not to free molecules.", "An organic compound can lie far above the hull and still keep, since its bonds change only over high barriers.", "The groups are judged by their atoms' distances, and leave out bonds to metals.", "A label such as C1 counts that element's sites, in the structure's order.", "The formation energy is relative to graphite, H₂ molecules, O₂ molecules, N₂ molecules and F₂ molecules.", "Our list of phases has no other structure of this formula, so none was compared.", "In a crystal of molecules, the gap in r²SCAN+rVV10 was typically 35 to 45% narrower than by G₀W₀ in our tests."], "values": {"formation_energy_eV_per_atom": -0.44, "energy_above_hull_meV_per_atom": 121, "cohesive_energy_eV_per_atom": 4.72, "band_gap_eV": 3.23, "gap_is_direct": false, "least_direct_gap_eV": 3.29, "density_g_per_cm3": 1.7, "volume_Å3_per_atom": 8.6, "magnetic_order": "none", "covalent_groups_of_non_metals_per_formula_unit": {"C4H6N4O": 1, "C4H4FN3O": 1, "H2O": 1}, "dimensions_of_bonding": 0, "is_polar": false, "nearest_neighbours_Å": {"H–O": 0.98, "H–N": 1.01, "C–H": 1.08, "C–O": 1.25, "C–N": 1.32, "C–F": 1.35}, "neighbours": {"C1 and C7": "2 N at 1.32 to 1.36 Å and 1 C at 1.40 to 1.42 Å", "C2": "3 N (2 at 1.33 and 1 at 1.36 Å)", "C3": "1 H at 1.08 Å and 2 C at 1.39 and 1.40 Å (C–C–C 118°)", "C4": "1 O at 1.27 Å, 1 N at 1.38 Å and 1 C at 1.39 Å", "C5": "1 O at 1.25 Å and 2 N at 1.35 and 1.38 Å", "C6": "1 F at 1.35 Å and 2 C at 1.35 and 1.42 Å", "C8": "1 H at 1.09 Å, 1 C at 1.35 Å and 1 N at 1.36 Å (C–C–N 118°)", "H1": "1 N at 1.01 Å, facing 1 O at 2.13 Å (N–H···O 150°)", "H2, H3, H8, H9 and H11": "1 N at 1.02 to 1.04 Å, facing 1 O at 1.79 to 1.87 Å (N–H···O 150 to 176°)", "H4 and H10": "1 C at 1.08 to 1.09 Å", "H5": "1 N at 1.01 Å, facing 1 O at 2.51 Å (N–H···O 136°)", "H6": "1 N at 1.04 Å, facing 1 N at 1.85 Å (N–H···N 177°)", "H7": "1 O at 0.99 Å, facing 1 N at 1.82 Å (O–H···N 171°)", "H12": "1 O at 0.98 Å, facing 1 O at 1.77 Å (O–H···O 169°)", "O1 and O2": "1 C at 1.25 to 1.27 Å", "O3": "2 H at 0.98 and 0.99 Å (106° apart)", "N1, N3 and N7": "2 H at 1.01 to 1.02 Å (114 to 120° apart) and 1 C at 1.32 to 1.35 Å", "N2 and N5": "2 C at 1.33 to 1.36 Å (117 to 120° apart)", "N4 and N6": "1 H at 1.04 Å and 2 C at 1.36 to 1.38 Å (C–N–C 122°)", "F": "1 C at 1.35 Å"}, "lowest_mixture_of_other_formulas": [{"formula": "NH4CH2O2N", "space_group": "Ibam", "share_of_atoms": 0.399, "formation_energy_eV_per_atom": -0.731, "structure_is_from": "the Materials Project"}, {"formula": "C", "share_of_atoms": 0.214}, {"formula": "NH4F", "space_group": "P-43m", "share_of_atoms": 0.194, "formation_energy_eV_per_atom": -0.962, "structure_is_from": "our own calculations"}, {"formula": "N2", "space_group": "P4_2/mnm", "share_of_atoms": 0.113, "formation_energy_eV_per_atom": -0.047, "structure_is_from": "the Materials Project"}, {"formula": "NH4HCO3", "space_group": "Pccn", "share_of_atoms": 0.081, "formation_energy_eV_per_atom": -0.965, "structure_is_from": "the Materials Project"}], "energy_above_that_mixture_meV_per_atom": 121}, "structure": {"cell": {"a": 8.216, "b": 9.204, "c": 9.194, "alpha": 62.15, "beta": 63.11, "gamma": 66.77}, "sites": [["C", "2i", -0.008, 0.1415, 0.1446], ["C", "2i", 0.0283, 0.8686, 0.3368], ["C", "2i", 0.11, 0.1778, 0.1886], ["C", "2i", 0.1982, 0.0479, 0.3062], ["C", "2i", 0.2857, 0.4682, 0.6917], ["C", "2i", 0.445, 0.5089, 0.2295], ["C", "2i", 0.4626, 0.6336, 0.658], ["C", "2i", 0.4853, 0.6605, 0.1649], ["H", "2i", 0.0267, 0.6474, 0.0717], ["H", "2i", 0.0502, 0.6247, 0.5085], ["H", "2i", 0.0889, 0.3112, 0.6209], ["H", "2i", 0.138, 0.3017, 0.1312], ["H", "2i", 0.1519, 0.7856, 0.0147], ["H", "2i", 0.2137, 0.7953, 0.4682], ["H", "2i", 0.2331, 0.0222, 0.8332], ["H", "2i", 0.3512, 0.2134, 0.8365], ["H", "2i", 0.4019, 0.1991, 0.3816], ["H", "2i", 0.419, 0.775, 0.0799], ["H", "2i", 0.4307, 0.8818, 0.5118], ["H", "2i", 0.4512, 0.9771, 0.7921], ["O", "2i", 0.1547, 0.4521, 0.6696], ["O", "2i", 0.3167, 0.0564, 0.3529], ["O", "2i", 0.3306, 0.0102, 0.8759], ["N", "2i", 0.007, 0.284, 0.5853], ["N", "2i", 0.0517, 0.0107, 0.7798], ["N", "2i", 0.0907, 0.7408, 0.9754], ["N", "2i", 0.1521, 0.8937, 0.3778], ["N", "2i", 0.3324, 0.6173, 0.6206], ["N", "2i", 0.3819, 0.3287, 0.7935], ["N", "2i", 0.504, 0.7824, 0.5889], ["F", "2i", 0.3175, 0.4876, 0.1917]], "relaxed_in": "r²SCAN+rVV10", "before_relaxation": {"source": "a measured one from the Crystallography Open Database", "space_group": "P-1", "cell": {"a": 8.328, "b": 9.348, "c": 9.478, "alpha": 61.8, "beta": 64.5, "gamma": 67.14}, "sites": [["C", "2i", 0.0003, 0.1412, 0.1446], ["C", "2i", 0.0311, 0.8707, 0.3352], ["C", "2i", 0.1179, 0.1743, 0.1893], ["C", "2i", 0.2017, 0.0455, 0.3086], ["C", "2i", 0.2879, 0.4673, 0.6881], ["C", "2i", 0.4487, 0.5124, 0.2266], ["C", "2i", 0.4599, 0.6308, 0.6617], ["C", "2i", 0.487, 0.6612, 0.1655], ["H", "2i", 0.038, 0.655, 0.044], ["H", "2i", 0.043, 0.648, 0.485], ["H", "2i", 0.082, 0.295, 0.621], ["H", "2i", 0.1407, 0.2825, 0.1394], ["H", "2i", 0.141, 0.774, 0.009], ["H", "2i", 0.21, 0.813, 0.449], ["H", "2i", 0.248, 0.011, 0.837], ["H", "2i", 0.363, 0.233, 0.817], ["H", "2i", 0.413, 0.212, 0.376], ["H", "2i", 0.4249, 0.7574, 0.0937], ["H", "2i", 0.432, 0.861, 0.531], ["H", "2i", 0.436, 0.983, 0.798], ["O", "2i", 0.1631, 0.4518, 0.6598], ["O", "2i", 0.3184, 0.052, 0.357], ["O", "2i", 0.3338, 0.0086, 0.8716], ["N", "2i", 0.0061, 0.2795, 0.588], ["N", "2i", 0.0458, 0.0094, 0.7818], ["N", "2i", 0.0805, 0.7416, 0.9745], ["N", "2i", 0.1523, 0.8939, 0.38], ["N", "2i", 0.3326, 0.6168, 0.6207], ["N", "2i", 0.3816, 0.3292, 0.7906], ["N", "2i", 0.4996, 0.7786, 0.5969], ["F", "2i", 0.3226, 0.4916, 0.1868]]}}, "measured": ["Measured at 173 K: a = 8.328 Å, b = 9.348 Å, c = 9.478 Å, α = 61.80°, β = 64.50° and γ = 67.14° (Tutughamiarso et al., Acta Crystallographica B, 2012; COD 2105160). The relaxed volume is 6.6% smaller. In the measured cell, the relaxed fractional coordinates put every atom but H within 0.09 Å of its measured place, and every H within 0.24 Å. A measured place of H is often rough, above all where it was found with X-rays, which hardly see H and put it too near the atom that it is bonded to."], "notes_on_the_results": {"notes": ["DFT reaches this structure both by itself and after a learned potential has taken the relaxation's first steps. No distortion of lower symmetry was looked for, except any that an order of spins or orbitals brings, so the crystal may be unstable against one.", "Its volume ends 7% smaller than in the measured structure from which it began. The calculation leaves out thermal and zero-point expansion.", "The strongest bonds, judged by their lengths, form separate C₄H₆ON₄, C₄H₄ON₃F and H₂O groups, and the shortest contact between those is H–O at 1.77 Å. Between atoms other than H it is O–O at 2.74 Å.", "The NH₄F in the mixture lies 11 meV per atom below a measured form, which is in space group P6_3mc (COD 2107259).", "No moments survive from a start with parallel spins.", "The band gap is indirect, from a point near k = (0.35, 0.37, 0.5) to the zone-boundary point k = (0.5, 0, 0). The least direct gap lies at a point near k = (0.52, 0.22, 0.26). Here k is in the reciprocal axes of the conventional cell."]}, "run_times": {"relaxation_and_ground_state": ["The learned potential PET-MAD, first guess at the structure, which DFT may not use (62 atoms): 40 s on 4 vCPUs (Intel Xeon).", "r²SCAN+rVV10 single point, 2 runs (62 atoms, 3×3×3 k-mesh, spin-polarised): 15 to 17 s each on 16 vCPUs (AMD EPYC).", "r²SCAN+rVV10 relaxation, 5 runs (62 atoms): from 12 s (3×3×3 k-mesh, 2 steps) to 48 s (3×3×3 k-mesh, 16 steps) on 16 vCPUs (AMD EPYC), summing to 2.1 min.", "r²SCAN+rVV10 single point with band energies, 3 runs (62 atoms, 3×3×3 k-mesh): from 14 s (bands at 15 k-points) to 35 s (bands at 121 k-points) on 16 vCPUs (AMD EPYC), summing to 67 s.", "Together these used 63 vCPU-minutes."]}}